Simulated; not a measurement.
{"formula": "C7H12N4O5", "space_group": "P2_1", "property": "band gap", "method": {"name": "HSE06, without phonons or spin–orbit coupling, but for the values that name the coupling", "program": "dft", "known_error": "In our tests on crystals of molecules or rare-gas atoms, HSE06's gap was 2 to 4.6 eV narrower than our G₀W₀'s and 3.8 narrower than one measured band gap, though 0.3 above one edge of absorption."}, "notes": ["Coordinates of k are in the reciprocal axes of the conventional cell."], "structure": {"cell": {"a": 7.041, "b": 6.087, "c": 11.205, "beta": 105.65}, "sites": [["C", "2a", 0.0397, 0, 0.0973], ["C", "2a", 0.1273, 0.4703, 0.5056], ["C", "2a", 0.1289, 0.3953, 0.8641], ["C", "2a", 0.2323, 0.8682, 0.1314], ["C", "2a", 0.2774, 0.2153, 0.235], ["C", "2a", 0.2942, 0.3223, 0.3607], ["C", "2a", 0.3473, 0.9729, 0.2535], ["H", "2a", -0.0045, 0.0323, -0.0022], ["H", "2a", 0.0246, -0.0025, 0.4927], ["H", "2a", -0.0001, 0.3615, 0.3193], ["H", "2a", 0.081, 0.354, 0.7655], ["H", "2a", 0.1743, 0.2447, 0.9174], ["H", "2a", 0.1957, 0.3546, 0.5793], ["H", "2a", 0.2094, 0.6245, 0.522], ["H", "2a", 0.2063, 0.6954, 0.1485], ["H", "2a", 0.3076, 0.7619, -0.0167], ["H", "2a", 0.3911, 0.8792, 0.426], ["H", "2a", 0.4153, 0.4698, 0.9149], ["H", "2a", 0.5068, 0.96, 0.2679], ["O", "2a", 0.0842, 0.2099, 0.1613], ["O", "2a", 0.2831, 0.8764, 0.3493], ["O", "2a", 0.2887, 0.5477, 0.8867], ["O", "2a", 0.3391, 0.8882, 0.0412], ["O", "2a", 0.4614, 0.343, 0.4313], ["N", "2a", 0.1281, 0.379, 0.3863], ["N", "2a", 0.2978, 0.9983, 0.7382], ["N", "2a", 0.3934, 0.3436, 0.165], ["N", "2a", 0.447, 0.9182, 0.778]], "relaxed_in": "r²SCAN+rVV10", "starting_structure": "a measured one from the Crystallography Open Database"}, "values": {"band_gap_eV": 5.32, "gap_type": "indirect, but nearly direct", "valence_top_at": "zone-boundary point k = (0.5, 0.5, 0)", "conduction_bottom_at": "zone-boundary point k = (0.5, 0, −0.5)", "least_direct_gap_eV": 5.35, "least_direct_gap_at": "zone-boundary point k = (0.5, 0, −0.5)", "band_gap_with_spin_orbit_eV": 5.32}, "ground_state": {"method": "r²SCAN+rVV10", "program": "dft", "energy_above_hull_meV_per_atom": 299, "band_gap_eV": 4.13, "magnetic_order": "none"}, "notes_on_the_results": {"notes": ["Spin–orbit coupling doesn't change the gap in r²SCAN on this structure, and so is taken not to change HSE06's.", "The remaining notes are on the crystal's structure and ground state.", "Its volume ends 7% smaller than in the measured structure from which it began. The calculation leaves out thermal and zero-point expansion."]}, "run_times": {"this_property": ["HSE06 single point with band energies (56 atoms, 12 k-points, bands at 8 k-points): 37 s on 16 vCPUs (AMD EPYC).", "r²SCAN single point, 2 runs (56 atoms): 7 s (24 k-points) and 32 s (90 k-points) on 16 vCPUs.", "r²SCAN single point with band energies, 2 runs (56 atoms, 24 k-points): 19 s (bands at 40 k-points) and 50 s (bands at 77 k-points) on 16 vCPUs.", "r²SCAN+SOC single point with band energies (56 atoms, 24 k-points, with a search for the band edges over many further k-points): 2.8 min on 16 vCPUs (Intel Xeon).", "Together these used 83 vCPU-minutes.", "Of these, the runs added for a study of the band edges with spin–orbit coupling (methods run: r²SCAN, r²SCAN+SOC) used 73 vCPU-minutes.", "A calculation may also rest on runs that weren't added for it."]}}